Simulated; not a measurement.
{"formula": "C13H14N6O3", "space_group": "P-1", "property": "band gap", "method": {"name": "HSE06, without phonons or spin–orbit coupling, but for the values that name the coupling", "program": "dft", "known_error": "In our tests on crystals of molecules or rare-gas atoms, HSE06's gap was 2 to 4.6 eV narrower than our G₀W₀'s and 3.8 narrower than one measured band gap, though 0.3 above one edge of absorption."}, "notes": ["HSE06's band edges were sought on its k-mesh, at points where the ground state's bands lie at or near their edges, and where its own levels pointed to a narrower gap. So a place that symmetry doesn't fix is usually taken from those bands, and is only rough.", "Coordinates of k are in the reciprocal axes of the conventional cell."], "values": {"band_gap_eV": 4.25, "gap_type": "indirect, but nearly direct", "valence_top_at": "near k = (0.38, 0.24, −0.51)", "conduction_bottom_at": "zone-boundary point k = (0, 0.5, 0)", "least_direct_gap_eV": 4.27, "least_direct_gap_at": "zone-boundary point k = (0, 0.5, −0.5)", "band_gap_with_spin_orbit_eV": 4.25}, "structure": {"cell": {"a": 8.251, "b": 9.223, "c": 10.498, "alpha": 104.24, "beta": 91.92, "gamma": 110.88}, "sites": [["C", "2i", 0.0038, 0.2417, 0.4032], ["C", "2i", 0.1765, 0.217, 0.3734], ["C", "2i", 0.2001, 0.4918, 0.264], ["C", "2i", 0.2119, 0.6213, 0.2154], ["C", "2i", 0.2103, 0.2144, 0.2273], ["C", "2i", 0.2228, 0.357, 0.1828], ["C", "2i", 0.2457, 0.6182, 0.0861], ["C", "2i", 0.2577, 0.3551, 0.0528], ["C", "2i", 0.2692, 0.485, 0.0048], ["C", "2i", 0.2812, 0.6831, 0.7223], ["C", "2i", 0.2961, 0.8485, 0.7127], ["C", "2i", 0.3815, 0.9786, 0.8413], ["C", "2i", 0.3863, 0.8946, 0.5972], ["H", "2i", 0.1749, 0.499, 0.3655], ["H", "2i", 0.1948, 0.7247, 0.2794], ["H", "2i", 0.2091, 0.6534, 0.8037], ["H", "2i", 0.2143, 0.5895, 0.6309], ["H", "2i", 0.2533, 0.7199, 0.0489], ["H", "2i", 0.2739, 0.2499, 0.9906], ["H", "2i", 0.2953, 0.4813, 0.904], ["H", "2i", 0.305, 0.955, 0.9219], ["H", "2i", 0.3368, 0.7978, 0.5053], ["H", "2i", 0.3706, 1.0024, 0.583], ["H", "2i", 0.3937, 0.0967, 0.8303], ["H", "2i", 0.4125, 0.6841, 0.7418], ["H", "2i", 0.5121, 0.9812, 0.8662], ["H", "2i", 0.526, 0.9227, 0.621], ["O", "2i", 0.0132, 0.6765, 0.4931], ["O", "2i", 0.1141, 0.8477, 0.7012], ["O", "2i", 0.2261, 0.0954, 0.1575], ["N", "2i", 0.0485, 0.1772, 0.7426], ["N", "2i", 0.0486, 0.9418, 0.3214], ["N", "2i", 0.1582, 0.0625, 0.4004], ["N", "2i", 0.3297, 0.3439, 0.4557], ["N", "2i", 0.352, 0.3412, 0.5719], ["N", "2i", 0.3943, 0.3538, 0.6788]], "relaxed_in": "r²SCAN+rVV10", "starting_structure": "a measured one from the Crystallography Open Database"}, "ground_state": {"method": "r²SCAN+rVV10", "program": "dft", "energy_above_hull_meV_per_atom": 344, "band_gap_eV": 3.24, "magnetic_order": "none"}, "notes_on_the_results": {"notes": ["Spin–orbit coupling doesn't change the gap in r²SCAN on this structure, and so is taken not to change HSE06's.", "The remaining notes are on the crystal's structure and ground state.", "Its volume ends 6% smaller than in the measured structure from which it began. The calculation leaves out thermal and zero-point expansion."]}, "run_times": {"this_property": ["HSE06 single point with band energies (72 atoms, 8 k-points, bands at 6 k-points): 41 s on 32 vCPUs (Intel Xeon).", "r²SCAN single point, 2 runs (72 atoms): 13 s (18 k-points) and 46 s (60 k-points) on 16 vCPUs (Intel Xeon).", "r²SCAN single point with band energies, 3 runs (72 atoms, 18 k-points): from 28 s (bands at 37 k-points) to 74 s (bands at 69 k-points) on 16 vCPUs (Intel Xeon), summing to 2.2 min.", "r²SCAN+SOC single point with band energies (72 atoms, 18 k-points, with a search for the band edges over many further k-points): 40 s on 16 vCPUs (Intel Xeon).", "Together these used 84 vCPU-minutes.", "Of these, the runs added for a study of the band edges with spin–orbit coupling (methods run: r²SCAN, r²SCAN+SOC) used 62 vCPU-minutes.", "A calculation may also rest on runs that weren't added for it."]}}